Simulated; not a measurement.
{"formula": "BiCuO2", "space_group": "P2_1/m", "property": "point defect", "of": {"defect": "O vacancy", "site": ["O", "2e", 0.7994, 0.25, 0.9205]}, "method": {"name": "DD-RSH-CAM supercell at one k-point, with the atoms held where r²SCAN+rVV10 left them after a search in PBEsol, and corrected for its size", "program": "VASP 6.6.1, with our DFT code for the band gap and the permittivities, and pydefect 0.10.1 for the correction", "known_error": "Seven anion vacancies' levels were 0.2 eV from measured ones on average."}, "notes": ["The remaining notes are on the crystal's structure and ground state.", "r²SCAN binds monovalent Cu in oxides too weakly against divalent Cu and the metal, by about 0.1 eV for each Cu atom in our test against measurement. So it makes Cu₂O unstable against CuO and Cu, though the real one is stable.", "r²SCAN+rVV10 puts Cu's and Ag's filled d levels too high, so such a compound's gap is typically 0.8 to 1.5 eV too narrow, and can close."], "caution": "Some of these results are doubtful; see the notes after them.", "structure": {"cell": {"a": 6.019, "b": 3.559, "c": 6.624, "beta": 117.71}, "sites": [["Bi", "2e", 0.0864, 0.25, 0.2723], ["Cu", "2e", 0.4667, 0.25, 0.8393], ["O", "2e", 0.1248, 0.25, 0.6964], ["O", "2e", 0.7994, 0.25, 0.9205]], "relaxed_in": "r²SCAN+rVV10", "starting_structure": "a calculated one from the Materials Project"}, "values": {"host_band_gap_eV": 2.48, "stable_charges": [2, 1, 0], "further_charges_may_be_stable": true, "transition_levels": [{"charges": "+2/+1", "above_valence_band_eV": 0.98, "below_conduction_band_eV": 1.5}, {"charges": "+1/0", "above_valence_band_eV": 1.23, "below_conduction_band_eV": 1.24}]}, "ground_state": {"method": "r²SCAN+rVV10", "program": "our DFT code", "energy_above_hull_meV_per_atom": 63, "magnetic_order": "none"}, "notes_on_the_results": {"notes": ["Charges from +2 to 0 were calculated, in a supercell of 64 atoms whose images lie 9.7 Å apart. There, at one mean-value k-point, away from Γ, VASP relaxed eight defect structures with PBEsol, and then, with r²SCAN+rVV10, the best at each charge that the defect held. A relaxation stops, often at its first step in the second functional, once it is predicted to gain under 4 meV more in the first or 8 meV in the second, and that gain is counted. One that runs out of steps may have up to 50 meV left. The size correction (after Kumagai and Oba) uses a static permittivity of 7 to 37 by axis. Of two sites it is on the one that is lowest at a charge of +2, by 0.22 eV in PBEsol. Its other charges were started only there, and on another site its levels may differ.", "VASP then ran DD-RSH-CAM on three of the defect's structures and on the perfect cell, with the atoms held. Those are the states that were stable in r²SCAN or might become so, and the hybrid hasn't tested any other charge. The valence-band top is the perfect cell's highest level, moved by r²SCAN's step from its k-point to the true top, and the gap of 2.5 eV is DD-RSH-CAM's by our DFT code. These values leave out spin–orbit coupling, which narrows the ground state's gap by 0.07 eV. DD-RSH-CAM's share of exact exchange falls from 100% at short range to 15% at long range, which is the inverse of the crystal's electronic permittivity, and is half way between at 0.4 Å. In our tests DD-RSH-CAM gives Cu₂O its measured gap, but makes those of CuCl, CuBr and CuI 0.5 to 0.8 eV too wide.", "As the Fermi level rises through the gap, the defect's charge goes from +2 to +1, then 0. (+2/+1) lies 0.98 eV above the valence-band top and 1.50 eV below the conduction-band bottom. (+1/0) lies 1.23 eV above the valence-band top and 1.24 eV below the conduction-band bottom. No negative state was found to be stable in the gap.", "Counting from the valence-band top, the study from r²SCAN+rVV10's energies, in HSE06's gap of 1.8 eV, has (+2/0) at 0.83 eV. That puts (+2/0) 1.00 eV below HSE06's conduction-band bottom.", "At a charge of +2, its nearest Cu (at first 1.82 Å away) moves about 0.15 Å outwards, and its nearest Bi (at first 2.16 Å away) moves about 0.4 Å outwards. At a charge of +1, with one unpaired electron and 51% of the atoms' spin on two Cu, its nearest Cu (at first 1.82 Å away) moves about 0.1 Å inwards, and its nearest Bi (at first 2.16 Å away) moves about 0.15 Å inwards. At a charge of 0, its nearest Cu (at first 1.82 Å away) moves about 0.3 Å inwards, and its nearest Bi (at first 2.16 Å away) moves about 0.3 Å inwards.", "At a charge of +1, DD-RSH-CAM leaves a force of 0.9 eV/Å, net of any in the perfect cell, on an atom, so that state might gain up to some tenths of an eV by relaxing.", "No run was made at a negative charge, since the search stops where PBEsol shows no level of the defect's own for more electrons, so such a state isn't ruled out.", "The remaining notes are on the crystal's structure and ground state.", "Learned potentials relaxed some other structures of this formula and put them higher, and DFT didn't calculate them, so one may still be lower."]}, "run_times": {"this_property": ["Our DFT code, r²SCAN DFPT permittivity and Born charges with their ground state (8 atoms, 180 k-points, further k-points of its own for the field's response): 20 s on 16 vCPUs (AMD EPYC).", "Our DFT code, RPA@r²SCAN dielectric matrix at one q-point with its ground state (8 atoms, 9 k-points, 1,127 empty bands, 150 eV screening cutoff): 19 s on 16 vCPUs (AMD EPYC).", "Our DFT code, DD-RSH-CAM single point (8 atoms, 128 k-points): 43 s on 16 vCPUs (AMD EPYC).", "Our DFT code, DD-RSH-CAM's screened stand-in single point with band energies (8 atoms, 128 k-points, bands at 2 k-points): 81 s on 16 vCPUs (AMD EPYC).", "Our DFT code, r²SCAN single point, 2 runs (8 atoms): 7 s (80 k-points) and 12 s (288 k-points) on 4 vCPUs (AMD EPYC).", "Our DFT code, r²SCAN single point with band energies, 3 runs (8 atoms, 80 k-points): from 9 s (bands at 42 k-points) to 17 s (bands at 153 k-points) on 4 vCPUs (AMD EPYC), summing to 35 s.", "Our DFT code, HSE06 single point with band energies (8 atoms, 128 k-points, bands at 2 k-points): 60 s on 16 vCPUs (AMD EPYC).", "Our DFT code, r²SCAN single point with band energies (8 atoms, 150 k-points, bands at 4 k-points): 9 s on 4 vCPUs (AMD EPYC).", "Our DFT code, r²SCAN DFPT Γ-point phonons, permittivity and Born charges with their ground state (8 atoms, 180 k-points, further k-points of its own for the field's response): 44 s on 16 vCPUs (AMD EPYC).", "pydefect, finite-size charge corrections, 9 runs: 2 to 3 s each on 4 vCPUs (AMD EPYC), summing to 20 s.", "Its runs, timed or not, include those on the perfect crystal, and the semilocal search for the defect's structures."]}}